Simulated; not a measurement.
{"formula": "MoSCl3", "space_group": "C2/c", "property": "altermagnetism and spin splitting", "method": {"name": "r²SCAN+U+rVV10 (U = 2.7 eV on Mo)", "program": "dft", "known_error": "Its classing of a given order agreed with a second analysis for all 137 antiferromagnets in our tests, so it is as sure as the calculated order and structure."}, "notes": ["These values belong to the calculated collinear order, which may well not be the real one, and another order would have others.", "In the calculated order, spins are opposed in all of the Mo–Mo pairs at 2.87 Å and in none at 3.77 Å. The real crystal's pattern can be another.", "The remaining notes are on the crystal's structure and ground state.", "r²SCAN+U+rVV10 can choose the wrong magnetic order, or give one to a crystal that really has none."], "caution": "The crystal's structure or ground state is in some doubt; see the notes after the results.", "structure": {"cell": {"a": 16.476, "b": 6.356, "c": 12.328, "beta": 132.03}, "sites": [["Mo", "8f", 0.0362, 0.101, 0.393], ["S", "8f", 0.0775, 0.3745, 0.2926], ["Cl", "8f", 0.0589, 0.2226, 0.0242], ["Cl", "8f", 0.1275, 0.098, 0.8308], ["Cl", "8f", 0.1976, 0.2201, 0.6213]], "relaxed_in": "r²SCAN+U+rVV10 (U = 2.7 eV on Mo)", "starting_structure": "a measured one from the Crystallography Open Database"}, "values": {"is_altermagnet": false, "largest_spin_moment_within_a_sphere_μB": 1.39, "best_other_order_less_best_altermagnet_meV_per_magnetic_atom": -1.5}, "ground_state": {"method": "r²SCAN+U+rVV10", "program": "dft", "energy_above_hull_meV_per_atom": 147, "magnetic_order": "antiferromagnetic"}, "notes_on_the_results": {"notes": ["It isn't an altermagnet, since a translation takes one spin's atoms to the other's, which makes the two spins' bands the same at every k-point. Of the orders that were searched, the best altermagnet lies 1.5 meV per Mo higher. That compares the best order of each sort on the structure and k-points of the search's rougher runs, and so leaves out what each gains by relaxing.", "The remaining notes are on the crystal's structure and ground state.", "A U works against bonds between atoms of Mo or W, and favours moments in their place. In this crystal, atoms of Mo or W have moments, and their polyhedra share edges or faces. Not all such neighbours really bond. But if these do, their moments, their couplings and the gap may be false, and a form with shorter bonds may be more stable.", "The gap in r²SCAN+U+rVV10 may be too narrow, but a U on Mo or W can also open a gap in a crystal that is really a metal."]}}